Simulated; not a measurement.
{"formula": "BaAgTeF", "space_group": "P4/nmm", "property": "Bader charges", "method": {"name": "r²SCAN+rVV10, with Bader's analysis of the density", "program": "our DFT code", "known_error": "In our tests on over 100 crystals, our DFT code's and VASP's mean charges of an element differed by 0.01 e in the median, and by about 0.3 e at most, in perchlorates, where our DFT code's match a calculation with all the electrons."}, "notes": ["A Bader charge is not an oxidation state: in a salt it's usually smaller, and in an alloy it also counts how the atoms share the space.", "Our own script averages the atoms' charges, and gives any maximum of the density on a bond between two like atoms of a non-metal or metalloid to those atoms.", "The values leave out spin–orbit coupling.", "The remaining notes are on the crystal's structure and ground state.", "r²SCAN+rVV10 puts Cu's and Ag's filled d levels too high, so such a compound's gap is typically 0.6 to 1.1 eV too narrow, and can close.", "With spin–orbit coupling a gap in r²SCAN+rVV10 is usually too narrow, so it needn't be nearer the real one than the gap without."], "structure": {"origin_choice": 2, "cell": {"a": 4.529, "c": 9.545}, "sites": [["Ag", "2a", 0.75, 0.25, 0], ["Ba", "2c", 0.25, 0.25, 0.3538], ["Te", "2c", 0.25, 0.25, 0.8129], ["F", "2b", 0.75, 0.25, 0.5]], "relaxed_in": "r²SCAN+rVV10", "starting_structure": "a calculated one from the Materials Project"}, "values": {"mean_charges_e": {"Ag": 0.12, "Ba": 1.57, "Te": -0.83, "F": -0.86}, "mean_basin_volumes_Å3": {"Ag": 21.5, "Ba": 25.1, "Te": 36.5, "F": 14.8}}, "ground_state": {"method": "r²SCAN+rVV10", "program": "our DFT code", "energy_above_hull_meV_per_atom": 0, "magnetic_order": "none"}, "run_times": {"this_property": ["Our DFT code, r²SCAN+rVV10 single point with Bader charges (8 atoms, 192 k-points): 11 s on 4 vCPUs (AMD EPYC)."]}}